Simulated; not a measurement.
{"material": "KTaO₃/BiScO₃ on BiScO₃(001)", "family": "junctions of perovskite oxides", "design": {"substrate": "BiScO3", "face": "001", "first": "KTaO3", "second": "BiScO3"}, "junction": "KTaO₃/BiScO₃ on BiScO₃(001)", "structure": "perovskite", "substrate": "BiScO₃", "face": "(001)", "method": {"program": "dft", "version": "0.2.0 for most permittivities and relaxations of superlattices", "settings": "PAW at 520 eV. Each layer is relaxed in r²SCAN as a strained bulk crystal. Its band edges are those of a dielectric-dependent hybrid, which is PBE0 with its share of exact exchange set once to the inverse of the layer's electronic permittivity in r²SCAN. r²SCAN adds the shifts from a finer k-mesh and from spin–orbit coupling. The potentials at the atoms of an r²SCAN superlattice line up the two layers, whose middles are held while the interfaces relax, and the barriers are the mean of its two interfaces'."}, "check_against_measurements": {"summary": "The barrier for holes was compared with five measured junctions (Schafranek et al., 2011; Treske et al., 2015; Baniecki et al., 2017; Kim et al., 2019; Hoffmann et al., 2026), which are too few for a verdict. Two of the five are photoemission values that their authors think 0.3 and 0.4 eV too small, and two more junctions were left out since laboratories disagree. Its mean error was 0.58 eV in a value, more than the measured values' mean size of 0.34 eV, and 0.43 eV in a change between two junctions, which beats predicting no change (0.73 eV) only through one of the five. Two barriers calculated as 1.1 eV were measured as 0.16 and 0.30 eV, and one calculated as −0.54 eV as 0.15 eV. HSE06, which hadn't been chosen beforehand, did better on the same five, with 0.37 eV in a value and 0.16 eV in a change. The barrier for electrons did worse than predicting no change, with a mean error of 1.2 eV on six junctions, whose values were derived from valence offsets and gaps, or from tunnelling fits that their authors call underestimates (Kim et al., 2017 and 2019; Cho et al., 2021). Alloys and the gaps are unchecked.", "properties": {"barrier for holes": {"bar": "missed, with too few cases, an error in a change of 0.43 eV, against a bar of 0.35 and 0.73 for predicting no change, and an error in a value of 0.58 eV, against a bar of 0.17", "least_change_taken_as_resolved": "0.75 eV"}}, "failed": {"barrier for electrons": "an error in a change of 0.83 eV, against a bar of 0.13 and 0.27 for predicting no change"}}, "warnings": "An alloy is one small ordered cell, the interfaces are undoped, and the atoms don't vibrate. Whether a layer could be grown, or would relax its strain, separate or take another structure, is untested. Each bulk layer keeps a centre of inversion, so a ferroelectric is calculated unpolarised. The superlattice's free planes can polarise. In five junctions with a titanate, barring their moves in the plane changed the r²SCAN line-up by up to 0.05 eV. Relaxed in the DFT code's r²SCAN, eleven alloys' lattice constants lay from 0.1% below to 0.8% above the interpolated ones, so an alloy's strains can be out by that much. Two B cations in equal amounts are in rock-salt order, whose gap may be far from a random alloy's. The layers share an AO plane at one interface and a BO₂ plane at the other, and the barriers are the mean of the two. Those planes leave no charge even where the cations' valences differ, so any electron gas is left out.", "definitions": "The barrier for electrons is the second layer's conduction edge less the first's, and that for holes is the first's valence edge less the second's. Of the four methods, the last is the result, and the only one that the check against measurements speaks of. The substrate only sets the lattice in the plane. Strain is positive under tension, against a lattice that in an alloy is interpolated linearly between calculated ones.", "barriers_from_the_first_layer_into_the_second_eV": {"r²SCAN": {"electrons": 1.066, "holes": -0.376}, "HSE06": {"electrons": 1.004, "holes": -0.629}, "dielectric-dependent hybrid": {"electrons": 0.883, "holes": -0.732}, "that hybrid with spin–orbit coupling": {"electrons": 0.502, "holes": -0.705}}, "calculated_alignment": "staggered (type II)", "layers": [{"material": "KTaO₃", "is_an_ordered_model_of_an_alloy": false, "strains_along_the_cell_vectors_in_the_plane_percent": [0.96, 0.96], "principal_strains_in_the_plane_percent": [0.96, 0.96], "strain_along_the_growth_percent": -0.33, "mean_bonds_A": {"Ta–O": 2.006}, "mean_B_O_B_angles_degrees": {"in the plane": 180.0, "across the plane": 180.0}, "electronic_permittivity_r2scan": 4.94, "share_of_exact_exchange": 0.202, "orbitals_of_the_edges_r2scan": {"valence": {"O 2p": 1.0}, "conduction": {"Ta 5d": 1.0}}, "gap_eV": {"r²SCAN": 2.557, "HSE06": 3.505, "dielectric-dependent hybrid": 3.831, "that hybrid with spin–orbit coupling": 3.691}, "structure_before_relaxing_A": {"symbols": ["O", "O", "O", "O", "O", "O", "O", "O", "O", "O", "O", "O", "Ta", "Ta", "Ta", "Ta", "K", "K", "K", "K"], "cell": [[5.697, 0.0, 0.0], [0.0, 5.697, 0.0], [0.0, 0.0, 7.93453]], "positions": [[1.281825, 1.566675, -0.198373], [4.130325, 1.281825, 0.198373], [1.566675, 4.415175, -0.198373], [4.415175, 4.130325, 0.198373], [0.284835, 0.0, 1.983632], [2.563665, 2.8485, 1.983632], [1.281825, 1.566675, 4.165638], [4.130325, 1.281825, 3.768891], [1.566675, 4.415175, 4.165638], [4.415175, 4.130325, 3.768891], [-0.284835, 0.0, 5.950897], [3.133335, 2.8485, 5.950897], [0.0, 0.0, 0.0], [2.8485, 2.8485, 0.0], [0.0, 0.0, 3.967265], [2.8485, 2.8485, 3.967265], [2.8485, 0.0, 1.983632], [0.0, 2.8485, 1.983632], [2.8485, 0.0, 5.950897], [0.0, 2.8485, 5.950897]]}, "structure_after_relaxing_A": {"symbols": ["O", "O", "O", "O", "O", "O", "O", "O", "O", "O", "O", "O", "Ta", "Ta", "Ta", "Ta", "K", "K", "K", "K"], "cell": [[5.697, 0.0, 0.0], [0.0, 5.697, 0.0], [0.0, 0.0, 7.95353]], "positions": [[1.424236, 1.424258, 7.953281], [4.272736, 1.424242, 0.000249], [1.424264, 4.272758, 7.953281], [4.272764, 4.272742, 0.000249], [0.00036, 9e-06, 1.988383], [2.84814, 2.848509, 1.988383], [1.424236, 1.424258, 3.977014], [4.272736, 1.424242, 3.976516], [1.424264, 4.272758, 3.977014], [4.272764, 4.272742, 3.976516], [5.69664, -9e-06, 5.965148], [2.84886, 2.848491, 5.965148], [0.0, 0.0, 0.0], [2.8485, 2.8485, 0.0], [0.0, 0.0, 3.976765], [2.8485, 2.8485, 3.976765], [2.848524, -0.0, 1.988383], [-2.4e-05, 2.8485, 1.988383], [2.848476, 0.0, 5.965148], [2.4e-05, 2.8485, 5.965148]]}}, {"material": "BiScO₃", "is_an_ordered_model_of_an_alloy": false, "strains_along_the_cell_vectors_in_the_plane_percent": [0.0, 0.0], "principal_strains_in_the_plane_percent": [0.0, 0.0], "strain_along_the_growth_percent": -0.16, "mean_bonds_A": {"Sc–O": 2.121}, "mean_B_O_B_angles_degrees": {"in the plane": 143.6, "across the plane": 142.8}, "electronic_permittivity_r2scan": 6.05, "share_of_exact_exchange": 0.165, "orbitals_of_the_edges_r2scan": {"valence": {"O 2p": 0.789, "Sc 4s": 0.006, "Sc 3d": 0.02, "Bi 6s": 0.156, "Bi 6p": 0.023}, "conduction": {"O 2s": 0.134, "O 2p": 0.118, "Sc 3s": 0.005, "Sc 4s": 0.014, "Sc 3d": 0.204, "Bi 6p": 0.523}}, "gap_eV": {"r²SCAN": 3.247, "HSE06": 3.88, "dielectric-dependent hybrid": 3.983, "that hybrid with spin–orbit coupling": 3.488}, "structure_before_relaxing_A": {"symbols": ["O", "O", "O", "O", "O", "O", "O", "O", "O", "O", "O", "O", "Sc", "Sc", "Sc", "Sc", "Bi", "Bi", "Bi", "Bi"], "cell": [[5.697, 0.0, 0.0], [0.0, 5.697, 0.0], [0.0, 0.0, 8.057]], "positions": [[1.281825, 1.566675, -0.201419], [4.130325, 1.281825, 0.201419], [1.566675, 4.415175, -0.201419], [4.415175, 4.130325, 0.201419], [0.284858, 0.0, 2.01425], [2.563642, 2.8485, 2.01425], [1.281825, 1.566675, 4.229919], [4.130325, 1.281825, 3.827081], [1.566675, 4.415175, 4.229919], [4.415175, 4.130325, 3.827081], [-0.284858, 0.0, 6.04275], [3.133358, 2.8485, 6.04275], [0.0, 0.0, 0.0], [2.8485, 2.8485, 0.0], [0.0, 0.0, 4.0285], [2.8485, 2.8485, 4.0285], [2.8485, 0.0, 2.01425], [0.0, 2.8485, 2.01425], [2.8485, 0.0, 6.04275], [0.0, 2.8485, 6.04275]]}, "structure_after_relaxing_A": {"symbols": ["O", "O", "O", "O", "O", "O", "O", "O", "O", "O", "O", "O", "Sc", "Sc", "Sc", "Sc", "Bi", "Bi", "Bi", "Bi"], "cell": [[5.697, 0.0, 0.0], [0.0, 5.697, 0.0], [0.0, 0.0, 8.04404]], "positions": [[1.068985, 1.7568, 7.595729], [3.917485, 1.0917, 0.448311], [1.779515, 4.6053, 7.595729], [4.628015, 3.9402, 0.448311], [0.65418, 0.176827, 2.01101], [2.19432, 3.025327, 2.01101], [1.068985, 1.7568, 4.470331], [3.917485, 1.0917, 3.573709], [1.779515, 4.6053, 4.470331], [4.628015, 3.9402, 3.573709], [5.04282, -0.176827, 6.03303], [3.50268, 2.671673, 6.03303], [0.0, -0.0, -0.0], [2.8485, 2.8485, -0.0], [0.0, -0.0, 4.02202], [2.8485, 2.8485, 4.02202], [2.891847, -0.20082, 2.01101], [-0.043347, 2.64768, 2.01101], [2.805153, 0.20082, 6.03303], [0.043347, 3.04932, 6.03303]]}}], "superlattice": {"thicknesses_A": {"BiScO₃": 22.1, "KTaO₃": 25.8}, "atoms_held": [1, 3, 6, 8, 11, 14, 17, 20, 23, 26, 29, 31, 34, 36, 39, 42, 45, 48, 51, 53, 56, 59, 63, 66, 70, 73, 76, 79, 82, 85, 89, 92, 95, 98, 102, 105, 108, 111, 115, 118], "structure_before_relaxing_A": {"symbols": ["O", "O", "O", "O", "O", "O", "O", "O", "O", "O", "O", "O", "O", "O", "O", "O", "O", "O", "O", "O", "O", "O", "O", "O", "O", "O", "O", "O", "O", "O", "O", "O", "O", "Sc", "Sc", "Sc", "Sc", "Sc", "Sc", "Sc", "Sc", "Sc", "Sc", "Sc", "Bi", "Bi", "Bi", "Bi", "Bi", "Bi", "Bi", "Bi", "Bi", "Bi", "Bi", "O", "O", "O", "O", "O", "O", "O", "O", "O", "O", "O", "O", "O", "O", "O", "O", "O", "O", "O", "O", "O", "O", "O", "O", "O", "O", "O", "O", "O", "O", "O", "O", "O", "O", "O", "O", "O", "O", "O", "Ta", "Ta", "Ta", "Ta", "Ta", "Ta", "Ta", "Ta", "Ta", "Ta", "Ta", "Ta", "Ta", "K", "K", "K", "K", "K", "K", "K", "K", "K", "K", "K", "K", "K"], "cell": [[5.697, 0.0, 0.0], [0.0, 5.697, 0.0], [0.0, 0.0, 47.970083]], "positions": [[1.068985, 1.7568, 47.521772], [1.068985, 1.7568, 7.595729], [1.068985, 1.7568, 15.639769], [3.917485, 1.0917, 8.492351], [3.917485, 1.0917, 16.536391], [1.779515, 4.6053, 47.521772], [1.779515, 4.6053, 7.595729], [1.779515, 4.6053, 15.639769], [4.628015, 3.9402, 8.492351], [4.628015, 3.9402, 16.536391], [0.65418, 0.176827, 2.01101], [0.65418, 0.176827, 10.05505], [0.65418, 0.176827, 18.09909], [2.19432, 3.025327, 2.01101], [2.19432, 3.025327, 10.05505], [2.19432, 3.025327, 18.09909], [1.068985, 1.7568, 4.470331], [1.068985, 1.7568, 12.514371], [1.068985, 1.7568, 20.558411], [3.917485, 1.0917, 3.573709], [3.917485, 1.0917, 11.617749], [3.917485, 1.0917, 19.661789], [1.779515, 4.6053, 4.470331], [1.779515, 4.6053, 12.514371], [1.779515, 4.6053, 20.558411], [4.628015, 3.9402, 3.573709], [4.628015, 3.9402, 11.617749], [4.628015, 3.9402, 19.661789], [5.04282, 5.520173, 6.03303], [5.04282, 5.520173, 14.07707], [3.50268, 2.671673, 6.03303], [3.50268, 2.671673, 14.07707], [3.50268, 2.671673, 22.12111], [0.0, 0.0, 0.0], [0.0, 0.0, 8.04404], [0.0, 0.0, 16.08808], [2.8485, 2.8485, 8.04404], [2.8485, 2.8485, 16.08808], [0.0, 0.0, 4.02202], [0.0, 0.0, 12.06606], [0.0, 0.0, 20.1101], [2.8485, 2.8485, 4.02202], [2.8485, 2.8485, 12.06606], [2.8485, 2.8485, 20.1101], [2.891847, 5.49618, 2.01101], [2.891847, 5.49618, 10.05505], [2.891847, 5.49618, 18.09909], [5.653653, 2.64768, 2.01101], [5.653653, 2.64768, 10.05505], [5.653653, 2.64768, 18.09909], [2.805153, 0.20082, 6.03303], [2.805153, 0.20082, 14.07707], [0.043347, 3.04932, 6.03303], [0.043347, 3.04932, 14.07707], [0.043347, 3.04932, 22.12111], [1.424236, 1.424258, 24.109243], [1.424236, 1.424258, 32.062773], [1.424236, 1.424258, 40.016303], [4.272736, 1.424242, 24.109741], [4.272736, 1.424242, 32.063271], [4.272736, 1.424242, 40.016801], [4.272736, 1.424242, 0.000249], [1.424264, 4.272758, 24.109243], [1.424264, 4.272758, 32.062773], [1.424264, 4.272758, 40.016303], [4.272764, 4.272742, 24.109741], [4.272764, 4.272742, 32.063271], [4.272764, 4.272742, 40.016801], [4.272764, 4.272742, 0.000249], [0.00036, 9e-06, 26.097875], [0.00036, 9e-06, 34.051405], [0.00036, 9e-06, 42.004935], [2.84814, 2.848509, 26.097875], [2.84814, 2.848509, 34.051405], [2.84814, 2.848509, 42.004935], [1.424236, 1.424258, 28.086506], [1.424236, 1.424258, 36.040036], [1.424236, 1.424258, 43.993566], [4.272736, 1.424242, 28.086008], [4.272736, 1.424242, 36.039538], [4.272736, 1.424242, 43.993068], [1.424264, 4.272758, 28.086506], [1.424264, 4.272758, 36.040036], [1.424264, 4.272758, 43.993566], [4.272764, 4.272742, 28.086008], [4.272764, 4.272742, 36.039538], [4.272764, 4.272742, 43.993068], [5.69664, 5.696991, 22.12111], [5.69664, 5.696991, 30.07464], [5.69664, 5.696991, 38.02817], [5.69664, 5.696991, 45.9817], [2.84886, 2.848491, 30.07464], [2.84886, 2.848491, 38.02817], [2.84886, 2.848491, 45.9817], [0.0, 0.0, 24.109492], [0.0, 0.0, 32.063022], [0.0, 0.0, 40.016552], [2.8485, 2.8485, 24.109492], [2.8485, 2.8485, 32.063022], [2.8485, 2.8485, 40.016552], [2.8485, 2.8485, -0.0], [0.0, 0.0, 28.086257], [0.0, 0.0, 36.039787], [0.0, 0.0, 43.993317], [2.8485, 2.8485, 28.086257], [2.8485, 2.8485, 36.039787], [2.8485, 2.8485, 43.993317], [2.848524, 0.0, 26.097875], [2.848524, 0.0, 34.051405], [2.848524, 0.0, 42.004935], [5.696976, 2.8485, 26.097875], [5.696976, 2.8485, 34.051405], [5.696976, 2.8485, 42.004935], [2.848476, 0.0, 22.12111], [2.848476, 0.0, 30.07464], [2.848476, 0.0, 38.02817], [2.848476, 0.0, 45.9817], [2.4e-05, 2.8485, 30.07464], [2.4e-05, 2.8485, 38.02817], [2.4e-05, 2.8485, 45.9817]]}, "structure_after_relaxing_A": {"symbols": ["O", "O", "O", "O", "O", "O", "O", "O", "O", "O", "O", "O", "O", "O", "O", "O", "O", "O", "O", "O", "O", "O", "O", "O", "O", "O", "O", "O", "O", "O", "O", "O", "O", "Sc", "Sc", "Sc", "Sc", "Sc", "Sc", "Sc", "Sc", "Sc", "Sc", "Sc", "Bi", "Bi", "Bi", "Bi", "Bi", "Bi", "Bi", "Bi", "Bi", "Bi", "Bi", "O", "O", "O", "O", "O", "O", "O", "O", "O", "O", "O", "O", "O", "O", "O", "O", "O", "O", "O", "O", "O", "O", "O", "O", "O", "O", "O", "O", "O", "O", "O", "O", "O", "O", "O", "O", "O", "O", "O", "Ta", "Ta", "Ta", "Ta", "Ta", "Ta", "Ta", "Ta", "Ta", "Ta", "Ta", "Ta", "Ta", "K", "K", "K", "K", "K", "K", "K", "K", "K", "K", "K", "K", "K"], "cell": [[5.697, 0.0, 0.0], [0.0, 5.697, 0.0], [0.0, 0.0, 47.970083]], "positions": [[1.313813, 1.657446, 47.900017], [1.068985, 1.7568, 7.595729], [1.038382, 1.780951, 15.648484], [3.917485, 1.0917, 8.492351], [3.881413, 1.07263, 16.486812], [1.771793, 4.508905, 47.938865], [1.779515, 4.6053, 7.595729], [1.763157, 4.613729, 15.646791], [4.628015, 3.9402, 8.492351], [4.543231, 4.016698, 16.55855], [0.558777, 0.122412, 2.057794], [0.65418, 0.176827, 10.05505], [0.635745, 0.243817, 18.057465], [2.439347, 3.079476, 2.03533], [2.19432, 3.025327, 10.05505], [2.272698, 2.957823, 18.065114], [1.146608, 1.740637, 4.510556], [1.068985, 1.7568, 12.514371], [1.012173, 1.774592, 20.241114], [4.120815, 1.2547, 3.497371], [3.917485, 1.0917, 11.617749], [3.960426, 1.068037, 19.600367], [1.861773, 4.656815, 4.392343], [1.779515, 4.6053, 12.514371], [1.556143, 4.384102, 20.423227], [4.655486, 3.944921, 3.672029], [4.628015, 3.9402, 11.617749], [4.60295, 3.90178, 19.894047], [5.043986, 5.532423, 6.049209], [5.04282, 5.520173, 14.07707], [3.520666, 2.66032, 6.062491], [3.50268, 2.671673, 14.07707], [2.716119, 2.766718, 22.197946], [0.021848, -0.043878, 0.004759], [0.0, 0.0, 8.04404], [-0.0195, -0.013402, 16.064432], [2.8485, 2.8485, 8.04404], [2.878268, 2.86522, 16.072342], [-0.009804, 0.003104, 4.040098], [0.0, 0.0, 12.06606], [0.002449, -0.016377, 20.092753], [2.881845, 2.839722, 4.059293], [2.8485, 2.8485, 12.06606], [2.91492, 2.780775, 20.045534], [2.708447, 5.345185, 1.969891], [2.891847, 5.49618, 10.05505], [2.932764, 5.496134, 18.00752], [5.448476, 2.56893, 2.056416], [5.653653, 2.64768, 10.05505], [5.799009, 2.548808, 18.177999], [2.791209, 0.201432, 6.058876], [2.805153, 0.20082, 14.07707], [0.035252, 3.038716, 6.015887], [0.043347, 3.04932, 14.07707], [0.462201, 3.156655, 21.84667], [1.389742, 1.417023, 24.145394], [1.424236, 1.424258, 32.062773], [1.433309, 1.45011, 40.005473], [4.250217, 1.4295, 24.178606], [4.272736, 1.424242, 32.063271], [4.269761, 1.450707, 40.017059], [4.109579, 1.369284, 0.406985], [1.381368, 4.264435, 24.071406], [1.424264, 4.272758, 32.062773], [1.42789, 4.292234, 40.006033], [4.237061, 4.26252, 24.164412], [4.272764, 4.272742, 32.063271], [4.275636, 4.292731, 40.01778], [4.444752, 4.043476, 0.427819], [-0.02079, -0.024107, 26.127955], [0.00036, 9e-06, 34.051405], [0.025549, 0.005162, 41.986836], [2.786106, 2.853104, 26.124483], [2.84814, 2.848509, 34.051405], [2.83342, 2.853743, 42.000673], [1.399902, 1.413813, 28.107155], [1.424236, 1.424258, 36.040036], [1.436154, 1.424357, 44.02207], [4.246988, 1.430368, 28.091804], [4.272736, 1.424242, 36.039538], [4.282708, 1.429295, 43.952138], [1.401413, 4.276247, 28.114783], [1.424264, 4.272758, 36.040036], [1.448252, 4.257349, 44.014306], [4.245221, 4.260573, 28.102493], [4.272764, 4.272742, 36.039538], [4.271439, 4.262473, 43.938099], [5.573103, 5.644594, 22.198401], [5.675279, 5.696379, 30.083933], [5.69664, 5.696991, 38.02817], [5.608085, 5.668078, 45.926423], [2.834165, 2.843627, 30.08307], [2.84886, 2.848491, 38.02817], [2.985577, 2.856005, 46.008929], [0.077829, 0.050229, 24.122705], [0.0, 0.0, 32.063022], [0.003755, -0.070881, 40.029759], [2.973185, 2.864428, 24.163924], [2.8485, 2.8485, 32.063022], [2.849561, 2.780476, 39.995083], [2.782353, 2.813961, -0.045232], [0.083138, 0.007239, 28.096928], [0.0, 0.0, 36.039787], [0.00182, 0.088615, 44.023117], [2.928923, 2.856836, 28.111181], [2.8485, 2.8485, 36.039787], [2.86608, 2.934049, 43.941867], [2.879295, 0.005378, 26.134934], [2.848524, 0.0, 34.051405], [2.85157, 0.010665, 41.990739], [5.747398, 2.866278, 26.129394], [5.696976, 2.8485, 34.051405], [5.706541, 2.853088, 41.991253], [2.921192, 0.053629, 22.147669], [2.866508, 0.002562, 30.090529], [2.848476, 0.0, 38.02817], [2.8569, 0.050844, 45.921423], [0.01757, 2.850206, 30.090463], [2.4e-05, 2.8485, 38.02817], [0.000199, 2.89622, 45.945564]]}}, "run_times": ["r²SCAN relaxation of a strained layer in the DFT code, 4 runs (20 atoms): 17 to 44 s each on 16 vCPUs (AMD EPYC, Intel Xeon).", "r²SCAN bands and permittivity of a strained layer in the DFT code, 2 runs (20 atoms): 44 to 56 s each on 16 vCPUs (AMD EPYC).", "r²SCAN, HSE06, dielectric-dependent hybrid and spin–orbit levels of a strained layer in the DFT code, 2 runs (20 atoms): 140 to 326 s each on 16 vCPUs (Intel Xeon).", "r²SCAN relaxation of the superlattice (120 atoms): 297 s on 16 vCPUs (Intel Xeon)."]}